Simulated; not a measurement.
{"formula": "C12H10N2O4S", "space_group": "P-1", "property": "refractive index and optical absorption", "method": {"name": "r²SCAN+rVV10 by independent particles, moved to HSE06's gap, without excitons, local fields, phonons or spin–orbit coupling", "program": "dft", "known_error": "In our tests on three crystals of molecules or rare-gas atoms the refractive index was 6 to 9% too high, partly because their relaxed cells are denser than the measured ones."}, "notes": ["Local fields, which are strong in a molecule or a molecular ion, would lower the index most along its bonds, and can halve the birefringence, though they hardly changed a carbonate's.", "The onsets rest on HSE06's gap, which is too narrow in such crystals, and leave out excitons, which lower a real edge and so take back much of that error, or reverse it. In our two tests, that gap lay 0.3 and 0.4 eV above the measured edge of absorption.", "Coordinates of k are in the reciprocal axes of the conventional cell.", "The remaining notes are on the crystal's structure and ground state.", "In a crystal of molecules, the gap in r²SCAN+rVV10 was typically 35 to 45% narrower than by G₀W₀ in our tests."], "values": {"refractive_index_at_long_wavelengths": 1.83, "electronic_permittivity": 3.37, "refractive_index_at_589_nm": 1.91, "refractive_index_at_589_nm_by_polarisation": {"at 24° from c": 1.74, "at 50° from a": 1.93, "at 22° from b": 2.04}, "birefringence_at_long_wavelengths": 0.257, "birefringence_at_589_nm": 0.306, "abbe_number": 13, "onset_of_direct_absorption_at_1_per_μm_eV": 3.14, "onset_above_band_gap_eV": 0.08, "onset_of_direct_absorption_at_10_per_μm_eV": 3.27, "direct_absorption_at_589_nm_per_μm": 0, "efficiency_of_an_ideal_solar_cell_0.5_μm_thick_by_direct_absorption_percent": 3.0}, "structure": {"cell": {"a": 8.011, "b": 8.363, "c": 9.365, "alpha": 85.8, "beta": 68.79, "gamma": 76.26}, "sites": [["C", "2i", 0.0072, 0.3998, 0.2231], ["C", "2i", 0.0495, 0.5461, 0.1601], ["C", "2i", 0.1691, 0.1392, 0.537], ["C", "2i", 0.1245, 0.2515, 0.1562], ["C", "2i", 0.2271, 0.0321, 0.6392], ["C", "2i", 0.2431, 0.2767, 0.4857], ["C", "2i", 0.2064, 0.5451, 0.0306], ["C", "2i", 0.2819, 0.249, 0.0293], ["C", "2i", 0.327, 0.3953, 0.9619], ["C", "2i", 0.3583, 0.0617, 0.6923], ["C", "2i", 0.3747, 0.3072, 0.5369], ["C", "2i", 0.4306, 0.1994, 0.6402], ["H", "2i", -0.0365, 0.664, 0.2081], ["H", "2i", 0.1136, 0.5995, 0.6753], ["H", "2i", 0.065, 0.1171, 0.4975], ["H", "2i", 0.0971, 0.1344, 0.2034], ["H", "2i", 0.172, 0.9239, 0.6783], ["H", "2i", 0.1976, 0.361, 0.4068], ["H", "2i", 0.3729, 0.1323, 0.9833], ["H", "2i", 0.4048, 0.977, 0.7703], ["H", "2i", 0.4327, 0.4136, 0.497], ["H", "2i", 0.5029, 0.491, 0.2072], ["O", "2i", 0.12, 0.8279, 0.0258], ["O", "2i", 0.2767, 0.6841, 0.4138], ["O", "2i", 0.3395, 0.9008, 0.2169], ["O", "2i", 0.3798, 0.7099, 0.8582], ["N", "2i", 0.2361, 0.7041, 0.9692], ["N", "2i", 0.4831, 0.3942, 0.8334], ["S", "2i", 0.4046, 0.7587, 0.2936]], "relaxed_in": "r²SCAN+rVV10", "starting_structure": "a measured one from the Crystallography Open Database"}, "ground_state": {"method": "r²SCAN+rVV10", "program": "dft", "energy_above_hull_meV_per_atom": 361, "magnetic_order": "none"}, "notes_on_the_results": {"notes": ["Every transition is moved up by 0.79 eV, which makes the least direct gap 3.14 eV, as in HSE06. The band gap in HSE06 is 3.06 eV, and without phonons nothing is absorbed between the two.", "The transition across r²SCAN+rVV10's least direct gap, at the zone-boundary point k = (0, 0, 0.5), is forbidden or nearly so: its Kane energy 2|p|²/m is under 0.01 eV. The first transition at that point whose mean Kane energy is 1 eV or more lies 2.30 eV higher.", "Some polarisation reaches 1 per μm at 3.14 eV, and at 4.09 eV all of them do, a spread of 0.95 eV. The first polarisation lies at 43° from a and the last at 32° from a, 60° apart. In between, the strongest absorption falls back to 1.7 per μm, at 3.89 eV.", "Up to 10 eV, the mean ε₂, smoothed by 0.1 eV, has 5 peaks, of which the lowest in energy and the most prominent are 1.5 at 3.3 eV, 2.0 at 4.6 eV, 6.1 at 5.5 eV and 4.2 at 6.0 eV.", "Sunlight (AM1.5G) offers 1.6 mA/cm² above the band gap of 3.06 eV, of which a film 500 nm thick on a mirror, with no reflection at its front, absorbs 1.2 by direct transitions. With only the radiative loss of a perfect absorber with that gap, a film's efficiency would be 3.0%.", "The remaining notes are on the crystal's structure and ground state.", "Its volume ends 8% smaller and its cell's c ends 6% shorter than in the measured structure from which it began. The calculation leaves out thermal and zero-point expansion."]}, "run_times": {"this_property": ["HSE06 single point with band energies (58 atoms, 18 k-points, bands at 6 k-points): 40 s on 32 vCPUs (Intel Xeon).", "r²SCAN+rVV10 single point with independent-particle optics (58 atoms, 36 k-points, 237 bands, k·p interpolation between the k-points): 82 s on 16 vCPUs (Intel Xeon).", "r²SCAN+rVV10 single point with independent-particle optics (58 atoms, 36 k-points, 1 k-point for the optics, 75 empty bands): 36 s on 16 vCPUs (Intel Xeon).", "Together these used 53 vCPU-minutes."]}}